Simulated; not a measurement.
{"formula": "C2H5KN3O4PS", "space_group": "P-1", "property": "vacancy", "of": {"defect": "K vacancy", "charge": 0}, "method": {"name": "r²SCAN+rVV10 supercell, relaxed in a fixed cell", "program": "dft", "known_error": "In 25 pure metals the vacancy's energy was 0.3 eV from the measured one on average and up to 1.1 eV off, and five vacancies other than O's in compounds with a gap were 0.2 to 1.1 eV too low; no alloy or metallic compound was checked, and of magnetic compounds only two oxides, whose O vacancies were 0.3 and 0.9 eV too high."}, "notes": ["It is in a supercell of 102 atoms that repeats every 10.0 Å.", "In the compound the chemical potential of K is at most its element's, and wherever it is lower, the vacancy costs less by as much.", "Only the neutral defect was calculated, though in a crystal with a gap a charged one may cost less.", "The remaining notes are on the crystal's structure and ground state.", "The gap in r²SCAN+rVV10 is typically 20 to 30% too narrow, by our tests."], "caution": "Some of these results are doubtful; see the notes after them.", "structure": {"cell": {"a": 5.978, "b": 6.793, "c": 10.458, "alpha": 87.25, "beta": 78, "gamma": 77.06}, "sites": [["K", "2i", 0.0198, 0.1759, 0.1774], ["C", "2i", 0.2878, 0.498, 0.3558], ["C", "2i", 0.3309, 0.7847, 0.4787], ["P", "2i", 0.4289, 0.2651, 0.769], ["O", "2i", 0.19, 0.355, 0.3599], ["O", "2i", 0.259, 0.8829, 0.5814], ["O", "2i", 0.3878, 0.7945, 0.9157], ["O", "2i", 0.4078, 0.8861, 0.1632], ["N", "2i", 0.2163, 0.6408, 0.4538], ["N", "2i", 0.4698, 0.5202, 0.2588], ["N", "2i", 0.4767, 0.1942, 0.6109], ["H", "2i", 0.067, 0.6329, 0.5226], ["H", "2i", 0.3845, 0.8009, 0.0094], ["H", "2i", 0.3932, 0.0842, 0.5918], ["H", "2i", 0.4568, 0.9093, 0.8811], ["H", "2i", 0.4846, 0.5895, 0.8133], ["S", "2i", 0.0966, 0.3173, 0.8498]], "relaxed_in": "r²SCAN+rVV10", "starting_structure": "a calculated one from the Materials Project"}, "values": {"formation_energy_with_its_atom_put_in_its_element_eV": 5.35, "the_same_with_no_atom_moved_eV": 5.55, "element_as": "bcc K (space group Im-3m)", "change_of_net_moment_muB": 1.0}, "ground_state": {"method": "r²SCAN+rVV10", "program": "dft", "energy_above_hull_meV_per_atom": 83, "magnetic_order": "none"}, "notes_on_the_results": {"notes": ["Relaxing moves the nearest atoms: 4 O by between 0.15 Å inwards and 0.12 Å outwards; 2 H by 0.01 to 0.12 Å inwards. The distances that shorten by 0.4 Å or more, to under 3.6 Å, are 1 N–O from 3.85 to 3.39 Å, 2 H–O from 3.56 to 3.01 Å and 1 H–O from 3.83 to 3.43 Å. One further H atom moves by 1.2 Å.", "The crystal's gap in r²SCAN+rVV10 is 4.24 eV, and the vacancy leaves 1.0 empty states about 0.1 eV above the valence band.", "Many real oxides, nitrides and halides trap a hole on one or two anions beside a cation's vacancy, and a functional without exact exchange tends to spread it. So such a vacancy's empty levels may lie much deeper in the gap, and nothing here shows that it is a shallow acceptor.", "A learned potential (PET-OMat) gave DFT its first guess, and found no other low minimum by pushing the atoms around this vacancy. From the undistorted crystal, DFT reached the same energy."]}, "run_times": {"this_property": ["The learned potential PET-OMat, relaxations of a supercell with a vacancy (101 atoms, 1 defect position): 5.6 min on 16 vCPUs (AMD EPYC).", "r²SCAN+rVV10 relaxation in a fixed cell, 5 runs (8 k-points): from 39 s (101 atoms, 7 steps) to 1.7 min (101 atoms, spin-polarised, 9 steps) on 16 vCPUs (AMD EPYC), summing to 5.3 min.", "r²SCAN+rVV10 single point, 8 runs: from 14 s (34 atoms, 24 k-points) to 1.7 min (101 atoms, 18 k-points, spin-polarised) on 16 vCPUs, summing to 6.8 min.", "Together these used 4.7 vCPU-hours.", "Its runs, timed or not, include those on the perfect crystal, but not any shared ones behind its element's energy."]}}